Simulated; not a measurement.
{"formula": "ZnGeO3", "space_group": "Amm2", "property": "band gap", "method": {"name": "HSE06, without phonons or spin–orbit coupling, but for the values that name the coupling", "program": "dft", "known_error": "In our tests on 31 oxides and halides of Zn, Cd, Ga, In, Ge, Sn or Sb, HSE06's gap was nearly always narrower than the measured one, by 0.55 eV on average."}, "values": {"band_gap_eV": 3.35, "gap_type": "direct", "valence_top_at": "Γ", "conduction_bottom_at": "Γ", "least_direct_gap_eV": 3.35, "band_gap_with_spin_orbit_eV": 3.35}, "structure": {"cell": {"a": 3.005, "b": 5.567, "c": 8.483}, "sites": [["Zn", "2a", 0, 0, 0], ["Ge", "2b", 0.5, 0, 0.3674], ["O", "2a", 0, 0, 0.2485], ["O", "4e", 0.5, 0.2358, 0.9731]], "relaxed_in": "r²SCAN", "starting_structure": "a calculated one from the Alexandria database"}, "ground_state": {"method": "r²SCAN", "program": "dft", "energy_above_hull_meV_per_atom": 87, "band_gap_eV": 2.03, "magnetic_order": "none"}, "notes_on_the_results": {"notes": ["Spin–orbit coupling doesn't change the gap in r²SCAN on this structure, and so is taken not to change HSE06's.", "The remaining notes are on the crystal's structure and ground state.", "Another structure of this formula, one from the Materials Project in space group R-3, lies 71 meV per atom below the crystal."]}, "run_times": {"this_property": ["HSE06 single point (5 atoms, 128 k-points): 8 s on 16 vCPUs (AMD EPYC).", "r²SCAN+SOC single point with band energies (5 atoms, 120 k-points, with a search for the band edges over many further k-points): 9 s on 16 vCPUs (AMD EPYC).", "Together these used 4.5 vCPU-minutes.", "Of these, the runs added for a study of the band edges with spin–orbit coupling (methods run: r²SCAN+SOC) used 2.4 vCPU-minutes.", "A calculation may also rest on runs that weren't added for it."]}}